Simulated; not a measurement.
{"formula": "NdCrOSe2", "space_group": "C2/m", "property": "surface energy and work function", "of": {"face": "(1 0 0)", "terminations": ["half a plane of Se, with O at 0.29 Å beneath it as cut", "half a plane of Se, with Se at 1.09 Å and 2 Cr at 1.64 Å beneath it as cut"]}, "method": {"name": "r²SCAN on a slab", "program": "our DFT code", "known_error": "In our r²SCAN tests on four faces of Fe and Ni, work functions were 0.25 to 1.0 eV too low, and Fe's mean surface energy matched measurement; other magnets' are untested."}, "notes": ["The slab was started in the crystal's magnetic order, and no other was tried at the face.", "The surface stress is rough: in our test on one face of a metal, it went from 0.8 to 1.9 N/m with the mesh and the thickness.", "The moments are sizes, for each element's outermost atoms, however deep those lie. Each is within a sphere whose radius is about 0.4 of its atom's shortest bond, so a change in that bond at the face changes the value by that alone.", "The cut leaves half of one plane on each side, and a face that ends in a whole plane can have very different values.", "The cut breaks 14.2 Nd–Se (3.15 to 3.25 Å), 3.2 Cr–O (1.99 Å) and 3.2 Cr–Se (2.54 Å) bonds per nm², for the two new faces together.", "The slab's two sides differ, so its energy and stress are their means, and any pair of numbers is in the order of the terminations.", "The slab is bare and stoichiometric. A learned potential (PET-OMat) chose its cut and starting positions, from which r²SCAN relaxed it, with its middle held. A reconstruction may have been missed, and no other thickness was tried.", "The remaining notes are on the crystal's structure and ground state.", "Nd is calculated as trivalent, with its 4f electrons held in the core, so their moment and levels are left out. Its PAW file is pslibrary's, regenerated with an added f projector that was set by agreement with VASP.", "r²SCAN can give a metal moments that are too large, or that the real one lacks, and can choose the wrong order."], "caution": "The crystal's structure or ground state is in some doubt; see the notes after the results.", "structure": {"cell": {"a": 11.726, "b": 3.841, "c": 8.253, "beta": 90.38}, "sites": [["Nd", "4i", 0.2291, 0, 0.3052], ["Cr", "2a", 0, 0, 0], ["Cr", "2d", 0, 0.5, 0.5], ["O", "4i", 0.3354, 0, 0.5574], ["Se", "4i", 0.0469, 0, 0.699], ["Se", "4i", 0.3597, 0, 0.9707]], "relaxed_in": "r²SCAN", "starting_structure": "a calculated one from the Open Quantum Materials Database", "slab": {"atoms": 40, "thickness_A": 11.7, "surface_cell": {"a": 3.84, "b": 16.51, "gamma": 90.0}}}, "values": {"mean_surface_energy_J_per_m2": 1.01, "work_function_eV": [4.17, 4.96], "mean_tensile_surface_stress_averaged_over_directions_N_per_m": 0.7, "outer_atoms_move_out_from_slab_middle_A": [{"Se": 0.22}, {"Se": 0.04}], "moment_within_spheres_of_topmost_atoms_μB": [{"Cr": {"least": 2.49, "greatest": 3.1}}, {"Cr": {"least": 2.41, "greatest": 3.28}}], "their_moment_within_spheres_in_the_crystal_μB": [{"Cr": {"least": 2.49, "greatest": 2.93}}, {"Cr": {"least": 2.49, "greatest": 2.93}}]}, "ground_state": {"method": "r²SCAN", "program": "our DFT code", "energy_above_hull_meV_per_atom": 0, "magnetic_order_without_4f_moments": "antiferromagnetic", "kind_of_order_is_decided_in_this_method": false}, "notes_on_the_results": {"notes": ["Another cut of this face gives 1.1 J/m², as the mean of its two sides.", "The remaining notes are on the crystal's structure and ground state.", "The magnetic order is undecided, since the lowest states are too close to rank with confidence.", "The ground state's bands, in r²SCAN, touch or overlap only slightly, and that functional can close a real gap."]}, "run_times": {"this_property": ["The learned potential PET-OMat, first guess at the structure, which DFT may not use (20 atoms): 9 s on 4 vCPUs (Intel Xeon).", "The learned potential PET-OMat, screening and relaxations of candidate slabs, 5 runs: from 52 s (at most 96 atoms, 1 face) to 5.0 min (at most 96 atoms, 14 faces) on 16 vCPUs, summing to 11 min.", "Our DFT code, r²SCAN relaxation in a fixed cell, 4 runs (spin-polarised, cell with vacuum): from 3.0 min (40 atoms, 40 k-points, 6 steps) to 6.3 min (40 atoms, 30 k-points, 7 steps) on 16 vCPUs (Intel Xeon), summing to 18 min.", "Our DFT code, r²SCAN single point, 8 runs (spin-polarised): from 2.1 min (20 atoms, 600 k-points) to 7.7 min (60 atoms, 45 k-points, cell with vacuum) on 16 vCPUs (Intel Xeon), summing to 30 min.", "Together these used 16 vCPU-hours.", "These runs were for 4 cuts of its faces together."]}}